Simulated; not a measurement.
{"material": "amorphous Hf₀.₉Si₀.₁O₂ on Si", "family": "amorphous insulators on silicon, germanium and other cubic channels", "design": {"channel": "Si", "host": "Hf", "guest": "Si", "share": 0.1, "nitrogen": 0}, "what": "one cell of amorphous Hf₀.₉Si₀.₁O₂", "formula": "Hf30O66Si3", "method": "Quenched from the melt with the learned potential PET-MAD, which also gave the vibrations, and relaxed with its cell in r²SCAN (our DFT code). The gap with vibrations is from one snapshot, so its difference from the gap at rest is noisy. A gap is at Γ. It passes over one filled level for every 20 anions, and up to as many empty ones that are spread over fewer than ten atoms. The optical permittivity is from r²SCAN in VASP.", "check_against_measurements": {"summary": "This method failed its check, against internal photoemission from one group on 12 channels and photoemission from seven groups on silicon. Between channels, a change in the insulator's conduction edge over the channel's valence edge was 0.68 eV off (root mean square), where 0.5 was allowed and predicting no change gives 0.70. A change of insulator was 0.69 eV off for electrons, against 0.64, and 0.87 for holes, against 0.92. Without silica, both were about twice as far off as predicting no change. Against internal photoemission, the conduction edges of insulators other than silica lay 0.5 eV too low on silicon, on average, and 0.5 eV too high on germanium. Barriers for holes were 0.7 eV too high on average, and Al₂O₃'s and HfO₂'s on silicon 0.9 to 2.3 eV too high. Nine of the alloy channels weren't compared, SiGe among them. The channel's gap, which the barrier for electrons subtracts, is unchecked, as are the density, the permittivity and the bonds.", "properties": {}}, "caveats": ["By our own rule, a cell is partly crystallised if its cations' strongest Bragg peak is over half a perfect crystal's. Glassy ones have 0.15 to 0.4 of it, and some lie between.", "The hybrid's gaps of these glasses can miss those of real films by about 2 eV either way. Silica's is 9.9 eV against a measured 8.9 (Afanas'ev and Stesmans, 2000)."], "quench_ps": 13.8, "partly_crystallised": false, "density_g_cm3": 8.449, "optical_permittivity_zz": 3.996, "gap_ev": {"r2scan": 4.691, "hse06": 5.808, "dielectric_dependent_pbe0": 6.571, "dielectric_dependent_pbe0_with_vibrations": 6.356}, "cations": {"Hf": {"anions_around": 6.5, "median_bond_angstrom": 2.111}, "Si": {"anions_around": 4.0, "median_bond_angstrom": 1.632}}, "largest_force_left_ev_angstrom": 0.061, "structure_from_learned_potential": {"lattice_angstrom": [[10.867, 0.0, 0.0], [0.0, 10.867, 0.0], [0.0, 0.0, 10.867]], "sites_fractional": [["O", 0.6539, 0.422, 0.6425], ["O", 0.8024, 0.8141, 0.2938], ["O", 0.7592, 0.7413, 0.0734], ["Hf", 0.0237, 0.7367, 0.7171], ["Hf", 0.8497, 0.8988, 0.1414], ["O", 0.1709, 0.0526, 0.2724], ["Hf", 0.7394, 0.0209, 0.6612], ["Hf", 0.8235, 0.1907, 0.2907], ["O", 0.453, 0.7129, 0.9001], ["O", 0.3301, 0.9355, 0.5186], ["Hf", 0.1277, 0.8153, 0.9863], ["O", 0.1378, 0.0702, 0.5017], ["O", 0.2368, 0.3962, 0.8966], ["Hf", 0.3438, 0.0274, 0.9827], ["O", 0.4429, 0.3287, 0.808], ["O", 0.1312, 0.0134, 0.0012], ["O", 0.7347, 0.9543, 0.0008], ["Si", 0.3402, 0.7579, 0.8216], ["O", 0.5065, 0.951, 0.0782], ["O", 0.9203, 0.0652, 0.1456], ["Hf", 0.3542, 0.4371, 0.3654], ["Hf", 0.3298, 0.1091, 0.4207], ["O", 0.275, 0.1146, 0.821], ["O", 0.424, 0.998, 0.2995], ["O", 0.156, 0.6886, 0.5828], ["O", 0.4132, 0.3922, 0.1854], ["O", 0.0449, 0.8912, 0.8262], ["O", 0.5558, 0.5399, 0.3073], ["Hf", 0.6734, 0.6793, 0.2492], ["O", 0.7348, 0.6371, 0.4292], ["Hf", 0.5989, 0.9739, 0.4035], ["O", 0.1517, 0.6328, 0.083], ["Hf", 0.6083, 0.4044, 0.1887], ["O", 0.7586, 0.9254, 0.5005], ["Hf", 0.6307, 0.3319, 0.8154], ["Hf", 0.284, 0.2912, 0.7115], ["Hf", 0.4032, 0.9902, 0.6917], ["O", 0.6031, 0.6861, 0.6404], ["O", 0.2839, 0.8941, 0.8533], ["Hf", 0.3076, 0.7513, 0.5084], ["O", 0.5596, 0.9788, 0.5951], ["O", 0.5248, 0.1472, 0.4289], ["Hf", 0.6293, 0.2706, 0.5197], ["Hf", 0.824, 0.589, 0.9787], ["Hf", 0.5891, 0.5566, 0.5136], ["Hf", 0.9852, 0.1822, 0.5564], ["O", 0.9565, 0.09, 0.3807], ["O", 0.0109, 0.8114, 0.1307], ["O", 0.7925, 0.1735, 0.5013], ["O", 0.7777, 0.4266, 0.8916], ["O", 0.2484, 0.4159, 0.5802], ["O", 0.5015, 0.9689, 0.852], ["O", 0.9735, 0.6816, 0.9061], ["O", 0.8467, 0.6808, 0.6575], ["O", 0.9897, 0.6305, 0.4004], ["O", 0.6985, 0.6643, 0.8609], ["Hf", 0.597, 0.8166, 0.9613], ["Hf", 0.1105, 0.5288, 0.9108], ["O", 0.9769, 0.8569, 0.5925], ["O", 0.3623, 0.1599, 0.606], ["Hf", 0.8655, 0.3009, 0.0076], ["O", 0.9142, 0.0883, 0.7083], ["O", 0.0077, 0.2034, 0.9479], ["O", 0.7284, 0.1956, 0.9145], ["O", 0.2816, 0.2732, 0.3657], ["O", 0.4915, 0.3881, 0.4794], ["O", 0.7223, 0.8678, 0.7637], ["O", 0.2743, 0.7627, 0.3171], ["O", 0.9692, 0.4608, 0.0072], ["O", 0.283, 0.8662, 0.0836], ["O", 0.7239, 0.2528, 0.1333], ["O", 0.7003, 0.3267, 0.346], ["O", 0.6431, 0.1848, 0.6915], ["O", 0.0545, 0.5324, 0.726], ["O", 0.7439, 0.5234, 0.1451], ["O", 0.6994, 0.0461, 0.2484], ["O", 0.5624, 0.3955, 0.0018], ["Hf", 0.3837, 0.3316, 0.0036], ["Hf", 0.0743, 0.081, 0.8251], ["O", 0.0453, 0.8588, 0.3646], ["O", 0.2623, 0.1972, 0.0697], ["O", 0.1933, 0.5347, 0.3589], ["O", 0.3788, 0.7845, 0.6813], ["Hf", 0.0918, 0.1518, 0.1286], ["O", 0.5514, 0.8035, 0.3476], ["Hf", 0.1119, 0.6874, 0.2662], ["Hf", 0.6389, 0.0994, 0.0534], ["Si", 0.0784, 0.0021, 0.3795], ["Hf", 0.8771, 0.7713, 0.465], ["O", 0.5364, 0.7244, 0.1228], ["O", 0.9597, 0.2821, 0.1854], ["O", 0.4113, 0.6065, 0.4843], ["O", 0.9905, 0.3546, 0.5059], ["Hf", 0.4149, 0.838, 0.2106], ["O", 0.2093, 0.6849, 0.8459], ["O", 0.4768, 0.1692, 0.002], ["Si", 0.7178, 0.7225, 0.7231], ["Hf", 0.0937, 0.5027, 0.5329], ["O", 0.107, 0.2224, 0.7]]}, "structure_after_r2scan": {"lattice_angstrom": [[10.852, -0.023, 0.064], [-0.023, 11.027, 0.046], [0.064, 0.046, 10.667]], "sites_fractional": [["O", 0.6519, 0.4174, 0.6425], ["O", 0.7946, 0.8177, 0.295], ["O", 0.7649, 0.7431, 0.0701], ["Hf", 0.0271, 0.7394, 0.7158], ["Hf", 0.8511, 0.8995, 0.1411], ["O", 0.1713, 0.0497, 0.2758], ["Hf", 0.7351, 0.0187, 0.6672], ["Hf", 0.8228, 0.1899, 0.294], ["O", 0.4567, 0.7228, 0.9001], ["O", 0.3326, 0.9378, 0.5144], ["Hf", 0.1294, 0.818, 0.986], ["O", 0.1352, 0.0667, 0.5088], ["O", 0.2373, 0.3987, 0.899], ["Hf", 0.347, 0.0297, 0.9827], ["O", 0.4421, 0.3254, 0.8067], ["O", 0.1325, 0.0138, 0.002], ["O", 0.7389, 0.958, 0.9984], ["Si", 0.3438, 0.7632, 0.8195], ["O", 0.5106, 0.9493, 0.0743], ["O", 0.9207, 0.0648, 0.1461], ["Hf", 0.3459, 0.4324, 0.3721], ["Hf", 0.3283, 0.1074, 0.4139], ["O", 0.2756, 0.1152, 0.8189], ["O", 0.4246, 0.9983, 0.2918], ["O", 0.1608, 0.6929, 0.5786], ["O", 0.413, 0.3905, 0.1881], ["O", 0.048, 0.8915, 0.8259], ["O", 0.5563, 0.5401, 0.3073], ["Hf", 0.6726, 0.6788, 0.2472], ["O", 0.7331, 0.6371, 0.4289], ["Hf", 0.5956, 0.9714, 0.4042], ["O", 0.152, 0.6355, 0.0837], ["Hf", 0.608, 0.4038, 0.1917], ["O", 0.757, 0.9256, 0.5049], ["Hf", 0.6321, 0.3305, 0.8176], ["Hf", 0.2838, 0.2917, 0.7084], ["Hf", 0.3984, 0.9953, 0.6904], ["O", 0.6012, 0.679, 0.6395], ["O", 0.2871, 0.8983, 0.8478], ["Hf", 0.3159, 0.7514, 0.5069], ["O", 0.5596, 0.9829, 0.5953], ["O", 0.5242, 0.1446, 0.4226], ["Hf", 0.6237, 0.2659, 0.5204], ["Hf", 0.8253, 0.5872, 0.9773], ["Hf", 0.5875, 0.5505, 0.5123], ["Hf", 0.9835, 0.1835, 0.558], ["O", 0.9566, 0.0892, 0.3834], ["O", 0.0114, 0.8129, 0.1314], ["O", 0.7905, 0.1732, 0.5017], ["O", 0.781, 0.425, 0.8896], ["O", 0.2457, 0.4142, 0.5724], ["O", 0.504, 0.9786, 0.8477], ["O", 0.9759, 0.6813, 0.9058], ["O", 0.8463, 0.6827, 0.6575], ["O", 0.9867, 0.632, 0.4047], ["O", 0.6967, 0.6558, 0.8618], ["Hf", 0.6034, 0.8213, 0.9561], ["Hf", 0.1145, 0.5324, 0.9137], ["O", 0.9747, 0.8572, 0.5933], ["O", 0.3616, 0.1633, 0.6009], ["Hf", 0.8689, 0.3015, 0.0076], ["O", 0.9126, 0.0857, 0.7106], ["O", 0.0105, 0.2034, 0.9482], ["O", 0.7335, 0.1963, 0.9153], ["O", 0.2748, 0.2699, 0.3627], ["O", 0.4883, 0.3835, 0.4792], ["O", 0.7119, 0.8593, 0.7677], ["O", 0.2737, 0.7623, 0.3157], ["O", 0.9711, 0.4615, 0.0074], ["O", 0.2853, 0.8673, 0.0805], ["O", 0.7245, 0.2536, 0.1358], ["O", 0.7011, 0.3286, 0.3498], ["O", 0.6418, 0.1827, 0.6946], ["O", 0.0573, 0.5362, 0.725], ["O", 0.742, 0.5248, 0.1444], ["O", 0.7, 0.046, 0.249], ["O", 0.5637, 0.3933, 0.001], ["Hf", 0.3842, 0.3297, 0.005], ["Hf", 0.0744, 0.0806, 0.8247], ["O", 0.04, 0.8598, 0.364], ["O", 0.2639, 0.1945, 0.0695], ["O", 0.1895, 0.5345, 0.3555], ["O", 0.3865, 0.7889, 0.6779], ["Hf", 0.0919, 0.1504, 0.1304], ["O", 0.5439, 0.8021, 0.3535], ["Hf", 0.1116, 0.6881, 0.2682], ["Hf", 0.6415, 0.0996, 0.0555], ["Si", 0.0762, 0.9997, 0.3853], ["Hf", 0.8722, 0.7724, 0.4663], ["O", 0.5396, 0.7269, 0.1223], ["O", 0.9612, 0.2797, 0.1879], ["O", 0.4089, 0.6006, 0.4879], ["O", 0.9897, 0.3549, 0.5076], ["Hf", 0.4162, 0.8376, 0.2085], ["O", 0.2136, 0.6895, 0.8453], ["O", 0.48, 0.1698, 0.0064], ["Si", 0.7144, 0.7161, 0.723], ["Hf", 0.0883, 0.5043, 0.5319], ["O", 0.1068, 0.2232, 0.7004]]}, "run_times": ["r²SCAN and HSE06 on the channel's crystal in our DFT code (8 atoms): 26 s on 16 vCPUs (Intel Xeon).", "melt, quench and vibrations of the glass with PET-MAD, 6 runs (99 atoms): 1,576 to 2,757 s each on 4 vCPUs (AMD EPYC).", "r²SCAN relaxation of the glass in our DFT code, 6 runs (99 atoms): 158 to 299 s each on 16 vCPUs (AMD EPYC, Intel Xeon).", "levels of the glass in our DFT code, once with HSE06 and twice with dielectric-dependent PBE0, 6 runs (99 atoms): 419 to 753 s each on 16 vCPUs (AMD EPYC, Intel Xeon).", "melt and quench of the insulator on the channel with PET-MAD, 10 runs (218 atoms): 436 to 1,356 s each on 16 vCPUs (AMD EPYC, Intel Xeon).", "r²SCAN relaxation of the stack in our DFT code, 10 runs (218 atoms): 200 to 692 s each on 16 vCPUs (AMD EPYC, Intel Xeon)."]}